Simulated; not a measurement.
{"material": "CuIr2S4", "space_group": "Fd-3m (227)", "method": "Plane-wave PAW DFT in our DFT code, on a perfect, fully ordered crystal, which may really be disordered, or stable only at another pressure or temperature. The main method, r²SCAN, relaxed it at 0 K within its space group, and searched its primitive cell for a lower electronic or magnetic state. Its Fermi surface is in r²SCAN, PBEsol, LAK (the meta-GGA of Lebeda, Aschebrock and Kümmel), HSE06 and r²SCAN with spin–orbit coupling, all from that structure and any moments, with no further search. Spin–orbit coupling is left out unless it's named. The interpolated bands were cut into sheets at a row of energies, for a thermal mean at 295 K, and Chambers's formula was summed over the electrons' semiclassical orbits on them, without magnetic breakdown. Except in any section on phonons, the scattering isn't calculated. Every state is assumed to have either the same mean free path λ or the same relaxation time, whose size then cancels from the weak-field Hall coefficient.", "definitions": "The Hall tensor R is that of E = (R B) × J, and is negative for electrons. Its mean is a third of its trace. The Hall density is 1/|eR|, from that mean, and counts the carriers only for a single round pocket. ρλ is the resistivity times an equal path, and its mean is that of the mean conductivity. The Hall mobility is the size of the mean R over the mean resistivity, so in an anisotropic metal it mixes directions. It's left out where the anisotropy is extreme, or puts it above the mobility for every choice of axes. The ballistic conductance is per area of the named plane. x lies along a, y in the plane of a and b, and z at right angles to both.", "tests": "Our tests, as shares of a Hall tensor's largest component (or of 0.5e-10 m³/C, if that is more), for assumed scattering: in the main method, finer meshes and sheets moved about 4,000 metals' tensors at 0 K by a median 0.3%, about one in 100 by over 10%, and the worst by 56%. Our own sum over the triangles stands in for the orbits where the usual sheets failed, where ρλ differs over tenfold between directions, or where the tensors at 0 and 295 K lie very far apart. In PBEsol, VASP with BoltzTraP2 repeated 131 cells of up to 8 atoms within a median 2.5% for equal paths and 5% for equal times, though a tenth were over about 20% off, and the worst 73%. The finer settings moved the mean transverse magnetoresistance at 100 T nm by a median 0.3% of itself and up to 20%, where it's over 0.001%. HSE06's k-mesh is twice as coarse as the others', and neither it nor the phonons' meshes were tested.", "lab_check": "Our Hall coefficients missed their lab check, which was fixed beforehand for equal paths. In 15 nonmagnetic compounds at room temperature, two of them silicides and none an aluminide, the main method's differed from the measured ones by a median 59%, with one sign wrong, and 5 of 14 elements' signs were wrong too. For equal times the compounds' differed by 57%, with no sign wrong. With the phonons' own scattering they differed by 39%, with no sign wrong, in the 14 that gave a value. Most of the measurements are of films or were read off figures, and three doubtful ones were left out. Other studies of three of our worst misses, which we looked for only afterwards, differ from those used by up to tenfold and lie nearer to ours, so these figures may overstate our errors up to twofold.", "series": ["Crystals in Fd-3m with 2 Cu, 8 S and 4 X in the primitive cell: Hall coefficients"], "doubts": ["Some of these results are doubtful; see the notes after them."], "with_the_phonons'_scattering": "Its phonons weren't calculated, so its stability is unchecked too.", "Hall_coefficient_at_295_K_for_assumed_scattering_1e-10_m3_C": {"r²SCAN": {"equal_mean_free_paths": 2.59, "equal_relaxation_times": -0.57}, "PBEsol": {"equal_mean_free_paths": 2.95, "equal_relaxation_times": -0.224}, "LAK": {"equal_mean_free_paths": 3.28, "equal_relaxation_times": -0.424}, "HSE06": {"equal_mean_free_paths": 1.26, "equal_relaxation_times": -1.14}, "r²SCAN with spin–orbit coupling": {"equal_mean_free_paths": 2.2, "equal_relaxation_times": -2.43}}, "its_mean_for_equal_paths": {"sign": "All 5 methods with a value have it positive, though they share that assumption.", "range_across_methods_1e-10_m3_C": 2.02, "as_percent_of_their_mean_size": 82.0, "equal_times_give_the_opposite_sign_in": ["r²SCAN", "PBEsol", "LAK", "HSE06", "r²SCAN with spin–orbit coupling"]}, "by_band_in_r²SCAN_for_equal_paths": {"about": "The bands near the Fermi level, upwards in energy, but for those with next to no part. Two that a screw axis sticks together on a face of the zone count as one.", "bands": [{"percent_of_the_conductivity": 0.4, "part_of_the_mean_Hall_coefficient_1e-10_m3_C": 0.241}, {"percent_of_the_conductivity": 4.0, "part_of_the_mean_Hall_coefficient_1e-10_m3_C": 1.19}, {"percent_of_the_conductivity": 49.4, "part_of_the_mean_Hall_coefficient_1e-10_m3_C": 3.79}, {"percent_of_the_conductivity": 46.2, "part_of_the_mean_Hall_coefficient_1e-10_m3_C": -2.62}]}, "magnetoresistance": {"about": "The rise of the resistivity in a field, in % and to no finer than 0.001, for equal paths. It depends only on the field times the path. A mean is over fields and currents along x, y and z. These values have no lab check.", "transverse_mean": {"r²SCAN": {"100 T nm": 1.3, "1000 T nm": 42.0}, "PBEsol": {"100 T nm": 1.2, "1000 T nm": 40.0}, "LAK": {"100 T nm": 1.3, "1000 T nm": 43.0}, "HSE06": {"100 T nm": 1.3, "1000 T nm": 44.0}, "r²SCAN with spin–orbit coupling": {"100 T nm": 0.87, "1000 T nm": 38.0}}, "longitudinal_mean": {"r²SCAN": {"100 T nm": 0.81, "1000 T nm": 20.0}, "PBEsol": {"100 T nm": 0.74, "1000 T nm": 19.0}, "LAK": {"100 T nm": 0.82, "1000 T nm": 20.0}, "HSE06": {"100 T nm": 0.91, "1000 T nm": 22.0}, "r²SCAN with spin–orbit coupling": {"100 T nm": 0.33, "1000 T nm": 14.0}}}, "Fermi_surface": {"r²SCAN": {"rho_lambda_1e-16_ohm_m2": 24.8, "mean_speed_1e5_m_s": 2.59, "ballistic_conductance_1e15_S_m2": {"(001)": 0.297, "(110)": 0.306, "(111)": 0.296}}, "PBEsol": {"rho_lambda_1e-16_ohm_m2": 24.5, "mean_speed_1e5_m_s": 2.61, "ballistic_conductance_1e15_S_m2": {"(001)": 0.3, "(110)": 0.31, "(111)": 0.299}}, "LAK": {"rho_lambda_1e-16_ohm_m2": 24.3, "mean_speed_1e5_m_s": 2.49, "ballistic_conductance_1e15_S_m2": {"(001)": 0.304, "(110)": 0.312, "(111)": 0.302}}, "HSE06": {"rho_lambda_1e-16_ohm_m2": 25.6, "mean_speed_1e5_m_s": 2.94, "ballistic_conductance_1e15_S_m2": {"(001)": 0.286, "(110)": 0.298, "(111)": 0.289}}, "r²SCAN with spin–orbit coupling": {"rho_lambda_1e-16_ohm_m2": 26.9, "mean_speed_1e5_m_s": 2.3, "ballistic_conductance_1e15_S_m2": {"(001)": 0.267, "(110)": 0.281, "(111)": 0.284}}}, "at_0_K": {"Hall_coefficient_1e-10_m3_C": {"r²SCAN": {"equal_mean_free_paths": 1.19, "equal_relaxation_times": -0.826}}, "largest_change_of_a_component_with_finer_meshes_and_sheets_in_r²SCAN": {"equal_mean_free_paths": {"1e-10_m3_C": 0.003, "percent_of_the_largest_component": 0.2}, "equal_relaxation_times": {"1e-10_m3_C": 0.003, "percent_of_the_largest_component": 0.3}}}, "copper_calculated_likewise": {"Hall_coefficient_at_295_K_1e-10_m3_C": {"with_the_phonons'_scattering": {"r²SCAN": -0.399, "PBEsol": -0.389, "RPBE": -0.477}, "equal_mean_free_paths": {"r²SCAN": -0.357, "PBEsol": -0.358, "LAK": -0.35, "HSE06": -0.375}, "equal_relaxation_times": {"r²SCAN": -0.452, "PBEsol": -0.453, "LAK": -0.444, "HSE06": -0.472}}, "transverse_magnetoresistance_at_100_T_nm_percent": {"r²SCAN": 0.027, "PBEsol": 0.027, "LAK": 0.027, "HSE06": 0.028}}, "structure_in_r²SCAN": {"conventional_cell": {"lengths_A": [9.8553, 9.8553, 9.8553], "angles_deg": [90.0, 90.0, 90.0]}, "primitive_vectors_A": [[0.0, 4.9277, 4.9277], [4.9277, 0.0, 4.9277], [4.9277, 4.9277, 0.0]], "fractional_sites": [["Cu", 0.75, 0.75, 0.75], ["Cu", 0.5, 0.5, 0.5], ["Ir", 0.125, 0.125, 0.125], ["Ir", 0.125, 0.125, 0.625], ["Ir", 0.125, 0.625, 0.125], ["Ir", 0.625, 0.125, 0.125], ["S", 0.8849, 0.8849, 0.8849], ["S", 0.8849, 0.8849, 0.3454], ["S", 0.8849, 0.3454, 0.8849], ["S", 0.3454, 0.8849, 0.8849], ["S", 0.3651, 0.3651, 0.9046], ["S", 0.3651, 0.3651, 0.3651], ["S", 0.3651, 0.9046, 0.3651], ["S", 0.9046, 0.3651, 0.3651]]}, "notes_on_the_results": {"doubts": ["In HSE06 the program warned of a possible lower state, with a gap or unpaired spins, though true metals can get that warning too. None was searched for.", "The mean Hall coefficient's sign depends on the scattering: r²SCAN's for equal paths is the opposite of that for equal times, and so may be wrong."]}, "run_times": ["r²SCAN relaxation of the crystal, with a search for lower electronic states, in our DFT code (14 atoms): 84 s on 32 vCPUs (AMD EPYC).", "r²SCAN Fermi sheets at 295 K, with their orbits in a magnetic field, in our DFT code (14 atoms): 394 s on 16 vCPUs (AMD EPYC).", "r²SCAN Fermi sheets at 0 K, with their orbits in a magnetic field, in our DFT code, 2 runs (14 atoms): 16 to 90 s each on 16 vCPUs (AMD EPYC, Intel Xeon).", "PBEsol Fermi sheets at 295 K, with their orbits in a magnetic field, in our DFT code (14 atoms): 285 s on 16 vCPUs (Intel Xeon).", "LAK Fermi sheets at 295 K, with their orbits in a magnetic field, in our DFT code (14 atoms): 231 s on 16 vCPUs (Intel Xeon).", "HSE06 Fermi sheets at 295 K, with their orbits in a magnetic field, in our DFT code (14 atoms): 154 s on 16 vCPUs (Intel Xeon).", "r²SCAN with spin–orbit coupling Fermi sheets at 295 K, with their orbits in a magnetic field, in our DFT code (14 atoms): 208 s on 16 vCPUs (AMD EPYC 9755)."]}